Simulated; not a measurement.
{"formula": "Cs3UNp2S6", "space_group": "C2/m", "property": "band gap", "method": {"name": "HSE06, without phonons or spin–orbit coupling", "program": "dft", "known_error": "We have no test on such magnets, and in our tests on four magnetic dioxides of actinides HSE06 missed the measured gap by 0.3 eV on average."}, "notes": ["HSE06 with spin–orbit coupling isn't set up here for magnets.", "Spin–orbit coupling, which is left out, splits a partly filled f shell, and may change this gap markedly.", "Coordinates of k are in the reciprocal axes of the conventional cell.", "The remaining notes are on the crystal's structure and ground state.", "A partly filled 5f shell has several states in r²SCAN, and a calculation can end in one that is up to 0.1 eV per atom above the lowest, with another gap and another ranking of the magnetic orders.", "The ground state's moments on uranium and neptunium are the spins alone, without the orbital moments that spin–orbit coupling brings. The real moments on uranium and neptunium, and their order, may be quite different, or they may vanish.", "r²SCAN puts the filled 5f levels of uranium and neptunium too high and the empty ones too low, which can close a gap, and then makes its magnetic order unreliable.", "r²SCAN+rVV10 can give a metal moments that are too large, or that the real one lacks, and can choose the wrong order."], "caution": "The crystal's structure or ground state is in some doubt; see the notes after the results.", "values": {"band_gap_eV": 0.63, "gap_type": "direct", "valence_top_at": "zone-boundary point k = (0.5, 0.5, −0.5)", "conduction_bottom_at": "zone-boundary point k = (0.5, 0.5, −0.5)", "least_direct_gap_eV": 0.63, "band_gap_with_spin_orbit_eV": null}, "structure": {"cell": {"a": 7.224, "b": 12.52, "c": 8.38, "beta": 106.67}, "sites": [["Cs", "2a", 0, 0, 0], ["Cs", "4g", 0, 0.3329, 0], ["U", "2d", 0, 0.5, 0.5], ["Np", "4h", 0, 0.1666, 0.5], ["S", "4i", 0.2302, 0, 0.6852], ["S", "8j", 0.2278, 0.3336, 0.6859]], "relaxed_in": "r²SCAN+rVV10", "starting_structure": "a calculated one from the Alexandria database"}, "ground_state": {"method": "r²SCAN+rVV10", "program": "dft", "energy_above_hull_meV_per_atom": 0, "band_gap_eV": 0.0, "band_gap_with_spin_orbit_eV": 0.0, "magnetic_order": "ferromagnetic", "kind_of_order_is_decided_in_this_method": false}, "notes_on_the_results": {"notes": ["Both edges belong to the majority spin.", "The conduction bands are as low at the zone-boundary point k = (0, 1, 0), to within 0.01 eV.", "The structure was relaxed as a metal's, since r²SCAN+rVV10 leaves it no gap.", "The remaining notes are on the crystal's structure and ground state.", "The magnetic order is undecided, since an order that lay near or below parallel spins in rougher runs has no final run on this structure.", "The ground state's bands, in r²SCAN+rVV10, touch or overlap only slightly, and that functional can close a real gap.", "Spin–orbit coupling takes the ground state's density of states at the Fermi level from 0.13 to 0.18 per eV per atom."]}, "run_times": {"this_property": ["HSE06 single point with band energies, 3 runs (12 atoms, 48 k-points, bands at 8 k-points, spin-polarised): 26 to 79 min each on 32 vCPUs (Intel Xeon), summing to 2.8 h.", "PBEsol+U single point, with its SCF unconverged, 2 runs (12 atoms, 8 k-points, spin-polarised): 8.2 to 14 min each on 4 vCPUs (Intel Xeon).", "PBEsol+U single point, 2 runs (12 atoms, 8 k-points, spin-polarised): 34 s to 4.2 min each on 4 vCPUs (Intel Xeon).", "PBEsol+U search for the lowest filling of the orbitals (12 atoms, 8 k-points, spin-polarised, light settings): 4.1 min on 4 vCPUs (Intel Xeon).", "Together these used 92 vCPU-hours."]}}